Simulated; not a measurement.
{"formula": "BaAu2Bi2", "space_group": "P2_1/m", "property": "electric field gradients and quadrupole couplings", "method": {"name": "r²SCAN+rVV10", "program": "dft", "known_error": "These runs use's own PAW data, which differ from the ground state's."}, "notes": ["Spin–orbit coupling is left out, which can move the gradients at and beside Au and Bi. In our tests it moved some heavy elements' by next to nothing, and Bi's in Bi₂Se₃ by over half."], "caution": "Some of these results are doubtful; see the notes after them.", "values": {"sites": {"Ba": {"Vzz_1e21_V_per_m2": -1.77, "asymmetry": 0.83, "isotope": "137Ba", "quadrupole_coupling_size_MHz": 10.1, "highest_NQR_line_MHz": 5.6}, "Au1": {"Vzz_1e21_V_per_m2": -7.98, "asymmetry": 0.61, "isotope": "197Au", "quadrupole_coupling_size_MHz": 106, "highest_NQR_line_MHz": 55.9}, "Au2": {"Vzz_1e21_V_per_m2": 8.66, "asymmetry": 0.24, "isotope": "197Au", "quadrupole_coupling_size_MHz": 115, "highest_NQR_line_MHz": 57.8}, "Bi1": {"Vzz_1e21_V_per_m2": -14.8, "asymmetry": 0.61, "Vzz_axis": "at 78° to its shortest bond (to Au)", "isotope": "209Bi", "quadrupole_coupling_size_MHz": 151, "highest_NQR_line_MHz": 24.5}, "Bi2": {"Vzz_1e21_V_per_m2": -49.3, "asymmetry": 0.29, "Vzz_axis": "along c", "isotope": "209Bi", "quadrupole_coupling_size_MHz": 503, "highest_NQR_line_MHz": 83.3}}}, "structure": {"cell": {"a": 5.071, "b": 4.848, "c": 11.528, "beta": 91.59}, "sites": [["Ba", "2e", 0.2229, 0.25, 0.2438], ["Au", "2e", 0.2481, 0.25, 0.6383], ["Au", "2e", 0.8325, 0.25, 0.0027], ["Bi", "2e", 0.3237, 0.25, 0.8787], ["Bi", "2e", 0.7459, 0.25, 0.5023]], "relaxed_in": "r²SCAN+rVV10", "starting_structure": "a calculated one, made by putting other elements into a structure from the Materials Project or the Crystallography Open Database and relaxing it with the learned potential PET-OMat"}, "ground_state": {"method": "r²SCAN+rVV10", "program": "dft", "energy_above_hull_meV_per_atom": 0, "magnetic_order": "none"}, "notes_on_the_results": {"notes": ["The gradients are for atoms at rest. Vzz is the tensor's principal value of largest size. A coupling is the size of eQVzz/h, for the isotope's tabulated quadrupole moment Q (Stone, IAEA, INDC(NDS)-0833, 2021, and for Bi arXiv:2503.19488). A site's number counts its element's sites in the structure's order.", "By Löwdin's projections in the DFT code, Bi1's p orbital along the axis of Vzz holds 1.26 electrons, and the two across it 1.18 each on average; Bi2's p orbital along the axis of Vzz holds 1.30 electrons, and the two across it 1.05 each on average. These counts move charge from anions to cations, so they compare only between sites with like neighbours, and to about 0.03 electron. In our tests such counts followed large changes of a gradient, but not always those of about 10%.", "The gradient at Au1 and Au2 is less sure than the known error says. Those of linear gold(I) were 11 to 38% too small, and those of square-planar gold(III) up to 1.9 mm/s off, most of all where the measured one is near zero.", "At Ba, Au1 and Au2, a coarser mesh of k-points may change the gradient by up to a quarter, or by 0.04 × 10²¹ V/m² where it is small.", "Where the asymmetry is near 1, Vzz's sign and axis say little."]}, "run_times": {"this_property": ["r²SCAN+rVV10 single point with electric field gradients (10 atoms, 1,408 k-points): 1.7 min on 16 vCPUs (Intel Xeon).", "r²SCAN+rVV10 single point with electric field gradients on a coarser k-mesh as a check (10 atoms, 648 k-points): 2.0 min on 4 vCPUs (Intel Xeon).", "r²SCAN+rVV10 single point (10 atoms, 294 k-points): 21 s on 16 vCPUs (AMD EPYC).", "Together these used 41 vCPU-minutes."]}}